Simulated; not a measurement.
{"formula": "Hf4CoSi", "space_group": "I422", "property": "orbital make-up of the electronic states", "method": {"name": "r²SCAN, with Löwdin's projections of the states", "program": "our DFT code", "known_error": "In our tests on 61 crystals, our DFT code and VASP agreed within 0.05 eV on a centre and 1 point on a share nine times in ten, but another choice of orbitals often changes a share by 10 to 60% of itself, and typically moves a centre by 0.1 eV, or by 0.3 for an early metal's d and 0.7 for a metal's p."}, "notes": ["Our DFT code projects the states on free atoms' orbitals, made orthogonal by Löwdin's method, and our own script averages over energy, so counts and shares are approximate.", "A shell's centre is the mean energy of the middle 80% of its filled states, over all its element's atoms, and its marks are the means around their 10% and 90% points. Its count includes its share of the bonds, so a formally empty shell has one too.", "Energies are from the Fermi level, and states are counted down to −12 eV, or −17 for Hf 5d and Si 3p. A shell may have gaps between its marks, so its centre is a mean and needn't be a level. Weight in a distant band can pull a mark far out, and the centre too.", "Densities of states are of both spins, and are converged to about 5%, except beside narrow peaks and in dips. Those at the Fermi level are averaged over about 0.1 eV, so beside a steep edge they take in its tail.", "The rest of the states lies in shells that aren't named, such as most elements' outer s, or in no orbital, as between the atoms. Most metals' empty p shells aren't projected on, so their neighbours' counts and shares take in part of that weight.", "These states are calculated without spin–orbit coupling, which would split Hf 5d.", "The remaining notes are on the crystal's structure and ground state.", "r²SCAN puts the magnetic metals Cr, Fe and Co too low in energy beside many of their compounds, so one that has been made can seem unstable, most of all where that element is among its competing phases.", "r²SCAN can give a metal moments that are too large, or that the real one lacks, and can choose the wrong order."], "values": {"filled_shells": {"Hf 5d": {"electrons_per_atom": 3.1, "centre_eV": -1.79, "lower_mark_eV": -4.6, "upper_mark_eV": -0.4}, "Co 3d": {"electrons_per_atom": 7.8, "centre_eV": -2.23, "lower_mark_eV": -3.5, "upper_mark_eV": -0.8}, "Si 3p": {"electrons_per_atom": 3.1, "centre_eV": -3.25, "lower_mark_eV": -5.4, "upper_mark_eV": -1.1}}, "states_at_the_fermi_level_per_eV_per_atom": 0.65, "mean_states_per_eV_per_atom_in_ranges_from_the_fermi_level": {"−1.5 to 0 eV": 1.02, "−0.3 to 0 eV": 0.64, "0 to 0.3 eV": 1.1, "0 to 1.5 eV": 0.76}, "shares_at_the_fermi_level_percent": {"Hf 5d": 77, "Co 3d": 11, "Si 3p": 2, "the rest": 10}, "states_at_the_fermi_level_per_eV_per_atom_of_its_element": {"Hf 5d": 0.75, "Co 3d": 0.43, "Si 3p": 0.092}}, "structure": {"cell": {"a": 6.414, "c": 5.334}, "sites": [["Hf", "8j", 0.1628, 0.6628, 0.25], ["Co", "2a", 0, 0, 0], ["Si", "2b", 0, 0, 0.5]], "relaxed_in": "r²SCAN", "starting_structure": "a calculated one from the Open Quantum Materials Database"}, "ground_state": {"method": "r²SCAN", "program": "our DFT code", "energy_above_hull_meV_per_atom": 82, "magnetic_order": "antiferromagnetic"}, "notes_on_the_results": {"notes": ["Within 1.5 eV of the Fermi level the density of states, per eV and atom and averaged over about 0.1 eV, is highest (1.25) at −0.60 eV. It stays above half of that from −2.93 to −0.12 eV, which reaches beyond those 1.5 eV. Within 1.5 eV of the Fermi level it is lowest (0.27) at +0.95 eV."]}, "run_times": {"this_property": ["Our DFT code, r²SCAN single point with density of states (24 atoms, 6×6×6 k-mesh, 10×10×10 k-mesh for the density of states, spin-polarised): 10 min on 16 vCPUs (Intel Xeon)."]}}